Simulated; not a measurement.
{"formula": "BAs", "space_group": "F-43m", "property": "surface energy and band edges", "of": {"face": "(3 3 1)", "terminations": ["As, with B at 0.27 Å beneath it as cut", "B, with As at 0.27 Å beneath it as cut"]}, "method": {"name": "r²SCAN on a slab", "program": "dft"}, "notes": ["The cut breaks 12.0 B–As (2.07 Å) bonds per nm², for the two new faces together.", "The slab's two sides differ, so its energy and stress are their means, and any pair of numbers is in the order of the terminations.", "The slab is bare and stoichiometric. A learned potential (PET-OMat) chose its cut.", "The remaining notes are on the crystal's structure and ground state.", "The gap in r²SCAN is typically 20 to 30% too narrow, by our tests."], "caution": "Some of these results are doubtful; see the notes after them.", "structure": {"cell": {"a": 4.784}, "sites": [["B", "4a", 0, 0, 0], ["As", "4c", 0.25, 0.25, 0.25]], "relaxed_in": "r²SCAN", "starting_structure": "a measured one from the Crystallography Open Database", "slab": {"atoms": 38, "thickness_A": 20.9, "surface_cell": {"a": 3.38, "b": 7.56, "gamma": 77.1}}}, "values": {"mean_surface_energy_J_per_m2": null, "ionisation_energy_eV": null, "electron_affinity_eV": null}, "ground_state": {"method": "r²SCAN", "program": "dft", "energy_above_hull_meV_per_atom": 19, "magnetic_order": "none"}, "notes_on_the_results": {"notes": ["As cut, the slab has an electric field inside, from a polar cut or from charge that passes between its sides, and it wasn't relaxed. Another termination of this face needn't have one. Such a field tilts a slab's levels, and makes its energy depend on its thickness. So its figures are unreliable, and none is given as a value."], "on_the_method": {"known_error": "None applies, since it gives no value."}}, "run_times": {"this_property": ["The learned potential PET-OMat, first guess at the structure, which DFT may not use (2 atoms): 9 s on 4 vCPUs (Intel Xeon).", "The learned potential PET-OMat, screening and relaxations of candidate slabs, 5 runs (at most 128 atoms): from 32 s (1 face) to 97 s (7 faces) on 16 vCPUs, summing to 4.8 min.", "r²SCAN relaxation in a fixed cell (18 atoms, 20 k-points, cell with vacuum, 4 steps): 95 s on 4 vCPUs (Intel Xeon).", "r²SCAN relaxation in a fixed cell, 4 runs (cell with vacuum): from 56 s (24 atoms, 35 k-points, 4 steps) to 8.9 min (40 atoms, 64 k-points, 4 steps) on 16 vCPUs, summing to 13 min.", "r²SCAN single point, 14 runs: from 2 s (2 atoms, 324 k-points) to 2.8 min (28 atoms, 36 k-points, cell with vacuum) on 4 vCPUs, summing to 9.3 min.", "r²SCAN single point, 7 runs: from 12 s (16 atoms, 256 k-points, cell with vacuum) to 7.1 min (60 atoms, 80 k-points, cell with vacuum) on 16 vCPUs, summing to 13 min.", "r²SCAN single point with band energies, 2 runs (cell with vacuum): 28 s (24 atoms, 54 k-points, bands at 37 k-points) and 1.7 min (40 atoms, 144 k-points, bands at 17 k-points) on 16 vCPUs (AMD EPYC).", "r²SCAN single point with band energies, 2 runs (2 atoms, bands at 1 k-point): 2 s (8×8×8 k-mesh) and 2 s (6×6×6 k-mesh) on 4 vCPUs (Intel Xeon).", "HSE06 single point with band energies (2 atoms, 8×8×8 k-mesh, bands at 2 k-points): 7 s on 16 vCPUs (Intel Xeon).", "HSE06 single point, 2 runs (cell with vacuum): 51 s (18 atoms, 20 k-points) and 5.4 min (28 atoms, 25 k-points) on 16 vCPUs (AMD EPYC).", "Together these used 11 vCPU-hours.", "These runs were for 5 cuts of its faces together."]}}